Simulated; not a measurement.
{"property": "capture of carriers at a defect's level", "host": "wurtzite GaN", "formula": "GaN", "space_group": "P6_3mc", "defect": "F on a site of N next to S on a site of N", "symbol": "F_N–S_N", "level": "(+3/+2)", "series": ["Capture at the levels of F_N–S_N in wurtzite GaN", "Capture at the (+3/+2) level of F_N in wurtzite GaN, alone and with a neighbouring defect", "Capture at the (+3/+2) level of S_N in wurtzite GaN, alone and with a neighbouring defect"], "method": "Every value is calculated by DFT, and not measured, in our plane-wave PAW DFT code. Each is under its method's name: the screened hybrid HSE06; DD-r²SCAN, which is r²SCAN with a share of 1/ε∞ = 0.184 of unscreened exact exchange; the middle-range hybrid HISS; or plain r²SCAN, whose gap is too narrow. The cell has 156 sites, on r²SCAN's lattice, with one mean-value k-point and smooth cutoffs centred on 510 eV (HSE06 and HISS) and 570 eV (DD-r²SCAN and r²SCAN). Each charge's start came from a search of many sites, shapes and spins in r²SCAN and HSE06, on an earlier build. HSE06 relaxed those starts. To find two states that a downhill path joins, one charge's structure is then given the other charge and relaxed. Each method relaxed both states at those spins, and followed each along the line through the minima, with closed shells kept unpolarised. Lower electronic states were searched for at both minima's structures, and not at the other points. The points take a looser SCF tolerance than the default, which moved a test's energy by under 0.2 meV. Where the carrier leaves its orbital on the defect, the difference of the two curves is extended as a straight line. Levels have Kumagai and Oba's correction (Phys. Rev. B 89, 195205), and count from that method's own band edges. The ions beyond the cell are added, as a second vibration that a point charge displaces, to the relaxation energies, Huang–Rhys factors, light, barriers and cross-sections. Cross-sections follow Alkauskas, Yan and Van de Walle (Phys. Rev. B 90, 075202), on each method's anharmonic curves. All take HSE06's electron–phonon coupling with the bands within 26 meV of the edge, uncorrected for the cell's charge, and a point charge's Sommerfeld factor at HSE06's harmonic mean mass. That analysis is by our own code. There is no spin–orbit coupling, dispersion term, vibrational entropy or narrowing of the gap by vibrations.", "lab_check": {"result": "This kind missed most of the marks that were set before it was compared with measurements. Only its levels passed. The figures are HSE06's, mostly for Si, Ge and GaN, and no gate oxide or silicon nitride was checked.", "levels": "Passed in HSE06 and DD-r²SCAN, and missed in the other two. 55 of 57 were found, and missed by 0.13 eV on average (10% of the gap), and by up to 0.67. DD-r²SCAN's missed by 0.13, HISS's by 0.18 and r²SCAN's by 0.28. Differences within a host missed by 0.14 eV, which is 90% of their mean size, though those over 0.2 eV had the right sign in 93% of pairs. The only three in oxides (Ga₂O₃ and ZnO) were all about 0.4 eV too shallow (34 to 71% of their depth). HSE06's gaps of GaN and AlN are 8% too narrow, and the other hybrids' 5 to 16% too wide. Oxides' gaps may be further off.", "relaxation_energies": "Missed. 20 were too large by 0.17 eV on average (53% of the measured mean), as an offset and not a factor, and the other hybrids' were larger still. In GaN about 0.07 eV of that comes from how the measured ones are defined. Changes within a host were good to 28%, and those over 0.1 eV had the right sign in 96% of pairs. Ten phonon energies were 37% too low, largely as they leave out the ions beyond the cell.", "light": "Missed. All 16 energies were too low, by 0.45 eV on average (17%; DD-r²SCAN's missed by 12% and HISS's by 11%) and by up to 1.3 in ZnO, though changes over 0.2 eV within a host all had the right sign. Ten widths in GaN were within 11% on average, but their order was unreliable.", "cross_sections": "Missed badly. 30 of 44 got a value. The 16 that release under three times their relaxation energy were off by a median factor of 10, and by up to 10⁵. The other 14 were off by a median factor of about 6,000, and by up to 10¹⁰ or more, nearly all too low, as were all 7 at attractive centres.", "barriers": "Missed. The cross-sections' own had a value for only 11, which missed by 0.02 eV on average, or as much as their size. Of the 16 classical barriers on the curves, 8 were under 0.1 eV, and the rest were 0.12 to 2.3 eV. So a high barrier or a small cross-section here doesn't show that the real capture is slow."}, "known_error": "A random sample, of 69 levels of 25 defects, was repeated in HSE06 in a cell about twice as large, at one k-point. In gaps over 2 eV the levels moved by 0.3% of the gap on average, the relaxation energies by 1.5% of their mean and the barriers by 5% of theirs. In narrower gaps those were 1.3%, 7% and 27%, the last mostly in a few cases. Cross-sections typically moved under twofold, but at worst by over 10⁵ (in Ge). By the later, fuller set of those repeats, about one in nine distances between the minima, and one in seven Huang–Rhys factors, moved by 10% or more. Searching 26 crossings in all coordinates changed their barriers by about 20% of their mean, and lowered 5 by over 0.1 eV. In a small cell, VASP's HSE06 repeated 172 sums of the two relaxation energies to 0.3% of their mean in the wider gaps, and to 0.5% in the narrower. In one more it ended in another electronic state, and was 55% higher. A barrier that rests on an extended curve is rough. Searching 61 defects again, with three times the random moves, found a lower state at 7 of their 183 stable charges (4%).", "definitions": "Q is the mass-weighted distance along the straight line from the higher charge's minimum (x = 0) to the lower's (x = 1). A charge's relaxation energy is its energy at the other's structure above its own minimum. Its phonon energy is from the cell's curvature along Q about that minimum, and its Huang–Rhys factor counts the phonons in its relaxation. A barrier on the curves is the least classical energy at which the two states meet, with the carrier at its band's edge. Tunnelling or a crossing off the line can make a real activation energy far lower, and a repulsive centre's field adds to it. Marcus's is (released − λ)²/4λ, for the mean relaxation energy λ, where the two are within twofold. A capture is inverted if it releases more than the final charge's relaxation energy. Light's energies are vertical ones, between the level and that band's edge. They're given where they lie in the gap and both charges keep the carrier on the defect, and don't show that it glows. A width is at half height, for a Gaussian. It takes one vibration along the line for all those in the cell, and so is narrower than they would give wherever soft and stiff ones both take part. A cross-section is for direct capture by many phonons alone, into one final structure, and is the coefficient over √(3kT/m), with the density-of-states mass. It leaves out capture through excited or hydrogen-like states, other vibrations, Auger capture and light, so a real one can be far larger. The carrier is taken to be in its band, though many oxides trap holes by themselves. A host's atom between the sites, with an empty site beside it, has sometimes just swung aside by about 1 Å, with its bonds whole. A small v is a vacancy.", "notes_with_values_in_HSE06_unless_they_name_another_method": ["Some of these results are doubtful; see the notes after them."], "band_gap_eV": {"HSE06": 3.21, "DD-r²SCAN": 3.69, "HISS": 4.06, "r²SCAN": 2.36}, "level_above_valence_band_eV": {"HSE06": 2.1, "DD-r²SCAN": 2.3, "HISS": 2.57, "r²SCAN": 1.49}, "distance_between_the_minima_u½Å": {"HSE06": 4.06, "DD-r²SCAN": 4.13, "HISS": 4.12, "r²SCAN": 4.1}, "longest_move_of_an_atom_Å": {"HSE06": 0.62, "DD-r²SCAN": 0.65, "HISS": 0.66, "r²SCAN": 0.6}, "part_of_each_relaxation_energy_from_ions_beyond_the_cell_eV": 0.14, "states": [{"charge": 3, "net_spin_μB": 0, "structure_in_HSE06": "One F lies on a 4-fold site of N, with 4 Ga at 2.06 to 2.40 Å. One S lies on a 4-fold site of N, with 4 Ga at 2.20 to 2.30 Å. Those two atoms are 3.17 Å apart.", "relaxation_energy_eV": {"HSE06": 1.46, "DD-r²SCAN": 1.53, "HISS": 1.62, "r²SCAN": 1.39}, "phonon_energy_meV": {"HSE06": 27, "DD-r²SCAN": 27, "HISS": 28, "r²SCAN": 26}, "Huang_Rhys_factor": {"HSE06": 51.0, "DD-r²SCAN": 52.0, "HISS": 54.0, "r²SCAN": 49.0}}, {"charge": 2, "net_spin_μB": 1, "structure_in_HSE06": "One F lies 0.54 Å from a 4-fold site of N, with 4 Ga at 1.99 to 2.46 Å. One S lies on a 4-fold site of N, with 4 Ga at 2.26 to 2.29 Å. Those two atoms are 3.25 Å apart.", "relaxation_is_a_rough_one_from_an_extended_curve_in": "HSE06, DD-r²SCAN, HISS and r²SCAN", "relaxation_energy_eV": {"HSE06": 1.18, "DD-r²SCAN": 1.36, "HISS": 1.49, "r²SCAN": 1.28}, "phonon_energy_meV": {"HSE06": 29, "DD-r²SCAN": 30, "HISS": 31, "r²SCAN": 28}, "Huang_Rhys_factor": {"HSE06": 37.0, "DD-r²SCAN": 42.0, "HISS": 45.0, "r²SCAN": 43.0}}], "electron_capture": {"reaction": "F_N–S_N(+3) + e⁻ → F_N–S_N(+2)", "centre": "attractive", "energy_released_eV": {"HSE06": 1.11, "DD-r²SCAN": 1.39, "HISS": 1.49, "r²SCAN": 0.88}, "barrier_rests_on_an_extended_curve_in": "HSE06, DD-r²SCAN, HISS and r²SCAN", "barrier_on_the_curves_eV": {"HSE06": 0.0, "DD-r²SCAN": 0.0, "HISS": 0.0, "r²SCAN": 0.04}, "Marcus's_barrier_eV": {"HSE06": 0.01, "DD-r²SCAN": 0.0, "HISS": 0.0, "r²SCAN": 0.04}, "absorbed_light_that_frees_the_carrier_eV": {"HSE06": 2.57, "DD-r²SCAN": 2.93, "HISS": 3.1, "r²SCAN": 2.27}, "doubts_on_the_cross_section": "A value over 2.1e-13 cm² passes what s-wave scattering allows at 300 K, so it only shows that the capture is very fast.", "direct_multiphonon_cross_section_at_300_K_cm²": {"HSE06": 1e-11, "DD-r²SCAN": 1e-11, "HISS": 9.7e-12, "r²SCAN": 2.2e-12}, "its_range_among_the_hybrids_in_decades": 0.0, "in_HSE06": {"coupling_eV_per_u½Å": 0.16, "coupling_taken_at": "F_N–S_N(+2)", "Sommerfeld_factor_at_300_K": 22.0, "coefficient_at_300_K_cm³_per_s": 0.00027, "cross_section_cm²": {"150 K": 2.4e-11, "450 K": 5.8e-12}, "its_activation_energy_near_300_K_eV": -0.03}}, "hole_capture": {"reaction": "F_N–S_N(+2) + h⁺ → F_N–S_N(+3)", "centre": "repulsive", "energy_released_eV": {"HSE06": 2.1, "DD-r²SCAN": 2.3, "HISS": 2.57, "r²SCAN": 1.49}, "barrier_on_the_curves_eV": {"r²SCAN": 0.0}, "Marcus's_barrier_eV": {"HSE06": 0.12, "DD-r²SCAN": 0.12, "HISS": 0.17, "r²SCAN": 0.0}, "emitted_light_eV": {"HSE06": 0.64, "DD-r²SCAN": 0.76, "HISS": 0.95, "r²SCAN": 0.1}, "its_width_at_0_K_eV": {"HSE06": 0.48, "DD-r²SCAN": 0.48, "HISS": 0.5}, "doubts_on_the_cross_section": "A point charge overstates the repulsion of so heavy or weakly screened a carrier.", "direct_multiphonon_cross_section_at_300_K_cm²": {"HSE06": 5e-21, "DD-r²SCAN": 1.8e-21, "HISS": 3.6e-22}, "its_range_among_the_hybrids_in_decades": 1.1, "in_HSE06": {"coupling_eV_per_u½Å": 0.03, "coupling_taken_at": "F_N–S_N(+2)", "Sommerfeld_factor_at_300_K": 7.2e-05, "coefficient_at_300_K_cm³_per_s": 5.1e-14, "cross_section_cm²": {"150 K": 9.4e-23, "450 K": 3.9e-20}, "its_activation_energy_near_300_K_eV": 0.14}}, "agreement_between_methods": {"the_level_lies": {"in the gap's upper half": "HSE06, DD-r²SCAN, HISS and r²SCAN"}, "the_lower_barrier_on_the_curves_is": {"the electron's": "HSE06, DD-r²SCAN and HISS", "neither, within 0.05 eV or both too high": "r²SCAN"}, "the_electron's_capture_is": {"not inverted": "HSE06, HISS and r²SCAN", "inverted": "DD-r²SCAN"}, "the_hole's_capture_is": {"inverted": "HSE06, DD-r²SCAN, HISS and r²SCAN"}, "range_of_λ_among_the_hybrids_as_percent_of_its_mean": 17}, "atoms_in_HSE06": {"orbital_that_takes_the_carrier": "By Löwdin's projections at x = 0.5 and one k-point, which can make like atoms differ, it has 31% on Ga1 (mostly p), 11% on Ga2 (mostly p), 6% on F1 (mostly s), 6% on N3 (mostly p) and 6% on N4 (mostly p), and 8% on the half of the atoms that is furthest from the defect.", "bonds_and_near_distances_that_change_most_Å_from_+3_to_+2": ["Ga1–F1 2.065 → 2.464", "Ga7–F1 2.396 → 2.020", "Ga5–F1 2.286 → 1.993", "Ga2–F1 2.162 → 2.330", "Ga1–S1 2.203 → 2.295", "Ga1–N4 1.846 → 1.897"], "columns": "atom | place at x = 0, in Å from the defect's middle | move to x = 1, in Å | moments at x = 0 and 1, in μB | Bader charges likewise", "nearest_atoms": ["F1 | -0.76 -1.39 0.05 | -0.48 0.11 -0.37 | 0.00 0.09 | -0.84 -0.86", "S1 | 0.76 1.39 -0.05 | 0.01 -0.12 0.05 | 0.00 0.02 | -1.04 -1.05", "Ga1 | 1.00 -0.62 0.82 | -0.10 -0.24 0.03 | 0.00 0.31 | 1.65 1.24", "Ga2 | -0.80 -3.45 0.71 | 0.08 0.14 0.00 | 0.00 0.14 | 1.70 1.56", "Ga3 | -1.05 2.49 0.75 | 0.03 -0.04 -0.02 | 0.00 0.00 | 1.64 1.64", "Ga4 | 0.80 1.43 -2.34 | 0.00 -0.02 0.06 | 0.00 0.00 | 1.66 1.65", "Ga5 | -2.64 -0.28 0.73 | 0.00 -0.01 -0.04 | 0.00 0.01 | 1.69 1.73", "Ga6 | 2.63 2.46 0.73 | -0.03 -0.03 0.00 | 0.00 0.00 | 1.63 1.63", "Ga7 | -0.80 -1.35 -2.34 | -0.04 0.01 0.04 | 0.00 0.01 | 1.69 1.74", "N1 | -0.80 -3.18 2.58 | 0.00 -0.01 0.04 | 0.00 0.05 | -1.67 -1.67", "N2 | 0.81 -4.10 -0.01 | 0.03 -0.03 -0.01 | 0.00 0.05 | -1.67 -1.67", "N3 | 0.80 -0.46 2.65 | 0.03 0.01 0.05 | 0.00 0.07 | -1.66 -1.66", "N4 | 2.43 -1.42 -0.03 | 0.05 -0.01 0.00 | 0.00 0.07 | -1.66 -1.66"]}, "curves_in_HSE06": {"columns": "x | Q in u½Å | the cell's energy in eV above its own minimum, of F_N–S_N(+3) | of F_N–S_N(+2). Brackets mark a point that the curve leaves out, as one charge's electrons are changing their state there or before it, and a dash one that wasn't obtained.", "points": ["-1.33 | -5.41 | 2.583 | (3.343)", "-0.97 | -3.95 | 1.393 | (2.193)", "-0.64 | -2.60 | 0.603 | (1.433)", "-0.32 | -1.29 | 0.146 | (0.982)", "0.00 | 0.00 | 0.000 | (0.770)", "0.17 | 0.68 | 0.039 | (0.679)", "0.33 | 1.35 | 0.154 | 0.533", "0.50 | 2.03 | 0.341 | 0.345", "0.67 | 2.71 | 0.598 | 0.168", "0.83 | 3.38 | 0.923 | 0.045", "1.00 | 4.06 | 1.315 | 0.000", "1.30 | 5.28 | 2.181 | 0.158", "1.58 | 6.42 | 3.159 | 0.607", "1.88 | 7.62 | (4.314) | 1.398", "2.19 | 8.90 | (5.630) | 2.595"]}, "host_crystal": {"primitive_cell_Å": ["3.1839 0.0000 0.0000", "-1.5920 2.7574 0.0000", "0.0000 0.0000 5.1846"], "supercell_matrix": [[3, -1, 1], [-2, -3, 2], [1, -2, -2]], "nearest_image_Å": 12.6, "means_over_directions_in_r²SCAN": {"optical_permittivity": 5.43, "static_permittivity": 9.95, "mean_longitudinal_optical_phonon_meV": 91}, "masses_of_one_band_and_valley_in_HSE06": {"electron": {"density_of_states": 0.2, "harmonic_mean": 0.2}, "hole": {"density_of_states": 1.4, "harmonic_mean": 0.51}}}, "notes_on_the_results": {"notes_with_values_in_HSE06_unless_they_name_another_method": ["This F_N–S_N(+3) lies 0.02 eV above the lowest that was found at that charge. The level between the two charges' lowest states is at 2.12 eV from the valence band's edge.", "F_N–S_N(+2) is never the lowest charge (a negative U), by at least 0.28 eV: +3 and +1 are equal at 1.84 eV from the valence band's edge.", "In the search for starts this pair at +3 and +2 lay above its separated parts at every Fermi level, so there it isn't bound, and would last only while they can't move.", "In HSE06, DD-r²SCAN, HISS and r²SCAN an atom moves by over 0.6 Å, so one straight vibration describes the change only roughly."]}, "run_times": ["HSE06 relaxation and search for lower electronic states in our DFT code, 3 runs (156 atoms): 21 to 28 s each on one H100.", "HSE06 in our DFT code: both charges' relaxations, the points of both curves, and the searches for lower electronic states (156 atoms): 222 s on one H100.", "HSE06 relaxation of the perfect supercell, and band edges in the primitive cell, in our DFT code (156 atoms): 16 s on one H200.", "HSE06 electron–phonon couplings with the band edges in our DFT code (156 atoms): 92 s on one H100.", "DD-r²SCAN in our DFT code: both charges' relaxations, the points of both curves, and the searches for lower electronic states (156 atoms): 257 s on one H100.", "DD-r²SCAN relaxation of the perfect supercell, and band edges in the primitive cell, in our DFT code (156 atoms): 23 s on one H200.", "HISS in our DFT code: both charges' relaxations, the points of both curves, and the searches for lower electronic states (156 atoms): 303 s on one H100.", "HISS relaxation of the perfect supercell, and band edges in the primitive cell, in our DFT code (156 atoms): 27 s on one H200.", "r²SCAN in our DFT code: both charges' relaxations, the points of both curves, and the searches for lower electronic states (156 atoms): 1,104 s on 32 vCPUs (AMD EPYC 9755).", "r²SCAN relaxation of the perfect supercell, and band edges in the primitive cell, in our DFT code (156 atoms): 24 s on 32 vCPUs (AMD EPYC)."]}